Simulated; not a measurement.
{"title": "Electromigration: the electrons' wind on Al as it jumps into a vacancy of HfAl", "method": "Plane-wave PAW DFT, at 570 eV with a Fermi–Dirac smearing of 0.1 eV and no spin–orbit coupling, in a cell of 128 sites at the cold lattice. r²SCAN relaxed this named jump's ends, from shaken starts, and its path, by a nudged elastic band of five images that also tried three routes to the side, and searched its start and top for lower electronic states. Other routes through the crystal weren't searched here. On a spline through that band, and with no further relaxation, 9 images (half of them by symmetry) gave self-consistent Hamiltonians on 4×4×4 k-points, which the program projected on s, p and d orbitals on 2×2×2. The highest energy is that of a parabola through the top three. The wind is from our own script, and not from that program. It sets each Hamiltonian into the infinite crystal, solves for the scattered waves at the Fermi level (broadened by 0.06 eV) to all orders, fills them as a current would with one relaxation time for all, and sums their work on the atom and its yielding neighbours. Between images it interpolates the Hamiltonians by a cubic, and takes more points of that wherever the force peaks. PBEsol, RPBE and LAK take the same path, scaled to each one's own volume of the crystal, and start from the same spin state. This is a jump in the bulk, whereas atoms in a thin line mostly move along its boundaries and faces. LAK's energies aren't given.", "our tests": "From cells of 64 sites to ones of 108 or 125, r²SCAN's K changed by 1 to 11% for the own atoms of Al, Cu and Mo, by 9 µΩ·cm (over half of a value near zero) for Rh's, and by 40% for Ni in NiAl. From about 100 sites to twice as many, it changed by 7% for that jump and by 4% for one of Al in CuAl2. Twice as many images changed it by 2% or less for Mn in Cu and Nb in Al3Nb, by 3 and 12 µΩ·cm (17% and nearly all, of values near zero) for Ir in IrAl and Rh in RhSi, and by 6 to 48% for Co in Cu, Rh, Ir, W and Co2Si, whose electronic state seems to switch on the way. A band of 11 images changed it by at most 5% in five crooked jumps, and twice the broadening raised Mo's by 11%. On unrelaxed jumps in PBEsol, a rough second route through the program's own linear response gave the force at the top within about 15% in Cu and Al and 35% in Mo. The single relaxation time is untested, and matters most where electrons and holes nearly cancel.", "lab check": "This method missed its lab check. Against 14 firmly measured effective charges times resistivities, nearly all in noble or simple metals, the main method had the wrong sign in 1 (sodium, whose cold cell distorted), and erred by a factor of 1.7 on average, with a wrong sign counted as tenfold. Against 14 less certain ones it had the wrong sign in 4, and the factor was 3.3. In transition metals its sign was wrong in 3 of 4. Most measurements include the direct force, and laboratories differ severalfold. We found none for Ru, Mo, Rh, Ir, W or a compound.", "host": {"formula": "HfAl", "structure": "CrB type", "space group": "Cmcm (63)", "a, b and c in r²SCAN, Å": [3.251, 10.82, 4.271]}, "jump": {"sites": "from the Al site to another", "length, Å": 2.62, "in units of a, b and c": [0.0, 0.14, 0.5], "its path, in r²SCAN": "With its copies this jump leads only along chains. By itself it then carries matter only that way, so K along the jump needn't be that of the drift."}, "result": {"about": "K is the current's work over the whole jump, divided by the jump's length, the charge e and the current density. It's negative where the atom is pushed along the electrons' flow, towards the anode, and K over the metal's resistivity is the wind's part of this jump's effective charge Z*. The field's direct force isn't in it. An element's measured Z* combines all the jumps that carry it through the crystal, and a solute's also has the flow of vacancies around it.", "the wind's coefficient K, in µΩ·cm, for a current along the jump": {"r²SCAN": -85, "PBEsol": -87, "RPBE": -83, "LAK": -79}, "K with the Fermi level 0.05 eV lower and higher, in r²SCAN": [-102, -63], "direction": "As calculated, with the current along the jump, the wind pushes it along the electrons' flow in each method, and their range is 10% of their mean. K's real sign may be the opposite, since this method often had the wrong sign against the few, uncertain measurements in transition metals.", "K for other currents, over the jump's length in their direction, in r²SCAN": {"along b": -48, "along c": -104}, "the size of its mean force at 10 MA/cm², in r²SCAN, eV/µm": 0.085, "the highest energy over the start, with no current, eV": {"r²SCAN": 1.05, "PBEsol": 0.87, "RPBE": 0.88}, "rates": {"about": "The common logarithm of (kT/h) exp(−E/kT), per second, for this jump once the vacancy is there, with the highest energy as E. The prefactor is assumed, so it may be a power of ten or two off. In our tests, larger cells changed such barriers by up to 7%, or by up to about 2.5 powers of ten at 105 °C.", "105 °C": {"r²SCAN": -1.1, "PBEsol": 1.3, "RPBE": 1.2}, "400 °C": {"r²SCAN": 5.3, "PBEsol": 6.6, "RPBE": 6.6}}}, "along the path, in r²SCAN": {"the atom's progress along the jump at each image, Å": [0.07, 0.32, 0.63, 0.98, 1.31, 1.65, 1.99, 2.3, 2.55], "energy at each image, eV": [0.0, 0.14, 0.5, 0.9, 1.05, 0.9, 0.5, 0.14, 0.0], "K in each stretch between images, µΩ·cm": [-151, -132, -67, -29, -29, -68, -133, -150], "its nearest atoms in r²SCAN, Å": {"at the start": ["1 Al at 2.61", "2 Hf at 2.85", "1 Hf at 2.91", "2 Hf at 2.92", "2 Hf at 2.94"], "at the top": ["4 Hf at 2.76", "2 Al at 3.16"]}, "the whole defect's resistivity, µΩ·cm per at.%": {"by our script, with Ziman's formula, along the jump": {"at the start": 38.0, "at the middle image": 40.4}, "at the start, as a mean over directions": {"by that formula": 30.5, "by the program's own solver, in r²SCAN": 27.6}}}, "series": ["The electrons' wind on the host atoms in conductors for wiring"], "structures, in r²SCAN": {"crystal": {"primitive vectors, Å": [[3.2514, 0.0, 0.0], [0.0, 0.0, 4.271], [1.6257, -5.4098, 0.0]], "atoms, Å": ["Hf 1.6257 -3.6478 1.0678", "Hf 3.2514 -1.762 3.2033", "Al 1.6257 -0.7598 1.0678", "Al 3.2514 -4.6501 3.2033"], "supercell, in primitive vectors": [[-1, 2, 2], [-1, -2, 2], [4, -2, 0]]}, "the jump's two sites, Å": [[1.6257, -0.7598, 1.0678], [1.6257, 0.7598, 3.2033]], "the atom and its nearest at the start, from its first site": ["Al 0 0.056 0.052", "Al 0 1.515 -2.112", "Hf 1.631 -0.994 2.137", "Hf -1.631 -0.994 2.136", "Hf 1.619 -1.002 -2.13", "Hf -1.619 -1.002 -2.129", "Hf 0 -2.862 0.021", "Hf 1.621 2.513 0.044", "Hf -1.621 2.513 0.044", "Al 3.241 0.001 0.013", "Al -3.243 0.001 0.013", "Al -3.226 1.52 -2.122", "Al 3.227 1.521 -2.122", "Al 0 0.056 4.22", "Al 3.324 1.514 2.136", "Al -3.323 1.514 2.137", "Al -0.001 0.001 -4.267", "Hf 3.251 -2.885 -0.001", "Hf -3.251 -2.886 -0.001", "Al 1.631 -3.889 2.136", "Al -1.63 -3.889 2.136"], "the atom and its nearest at the top, from its first site": ["Al 0 0.76 1.068", "Hf 1.715 2.621 -0.043", "Hf 1.714 -1.102 2.178", "Hf -1.714 2.622 -0.042", "Hf -1.715 -1.102 2.179", "Al 0.001 0.05 4.143", "Al 0 1.469 -2.008", "Al 3.269 0.001 0.018", "Al -3.269 1.518 2.117", "Al -3.269 0.001 0.019", "Al 3.27 1.519 2.116", "Hf 0 -2.855 0.045", "Hf 0 4.375 2.09", "Hf 1.609 2.508 4.211", "Hf -1.609 -0.989 -2.076", "Hf 1.609 -0.989 -2.077", "Hf -1.609 2.508 4.213", "Al 3.265 0.009 4.26", "Al -3.265 1.511 -2.124", "Al 3.266 1.511 -2.124", "Al -3.266 0.009 4.26"]}, "run_times": ["r²SCAN relaxation of the perfect crystal (4 atoms): 24 s on 8 vCPUs (AMD EPYC).", "r²SCAN relaxations and nudged elastic band in the DFT code, in which at least one calculation stopped for want of memory (127 atoms): 10,780 s on 16 vCPUs (Intel Xeon Platinum 8488C).", "r²SCAN relaxations and nudged elastic band in the DFT code (127 atoms): 270 s on one H100.", "r²SCAN single points along a jump, with their models in local orbitals, in the DFT code (127 atoms): 4,874 s on 32 vCPUs (AMD EPYC 9755).", "PBEsol stresses of the perfect crystal, for its volume, in the DFT code (4 atoms): 81 s on 8 vCPUs (AMD EPYC).", "PBEsol single points along a jump, with their models in local orbitals, in the DFT code (127 atoms): 5,138 s on 32 vCPUs (AMD EPYC 9755).", "RPBE stresses of the perfect crystal, for its volume, in the DFT code (4 atoms): 79 s on 8 vCPUs (AMD EPYC).", "RPBE single points along a jump, with their models in local orbitals, in the DFT code (127 atoms): 7,239 s on 32 vCPUs (AMD EPYC 9755).", "LAK stresses of the perfect crystal, for its volume, in the DFT code (4 atoms): 68 s on 8 vCPUs (AMD EPYC).", "LAK single points along a jump, with their models in local orbitals, in the DFT code (127 atoms): 2,161 s on 32 vCPUs (Intel Xeon).", "r²SCAN residual resistivity in the DFT code (127 atoms): 495 s on 16 vCPUs (AMD EPYC)."]}